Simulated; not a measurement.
{"formula": "CsHF2", "space_group": "I4/mcm", "property": "surface energy and band edges", "of": {"face": "(1 0 0)", "termination": "F, with CsH at 0.80 Å beneath it as cut"}, "method": {"name": "r²SCAN on a slab, with HSE06 for the band edges that are marked so", "program": "dft", "known_error": "In our tests on ten faces, ionisation energies were on average 0.4 eV off in HSE06 and 0.8 in r²SCAN, and up to 1.1 and 1.7 too low (MgO), and seven faces' affinities 0.3 and 0.4 eV off on average, and up to 0.9 and 1.2; the surface energy is untested."}, "notes": ["The cut breaks 16.7 Cs–F (3.09 Å) bonds per nm², for the two new faces together.", "The slab is bare and stoichiometric. A learned potential (PET-OMat) chose its cut and starting positions, from which r²SCAN relaxed it, with its middle held. A reconstruction may have been missed.", "The remaining notes are on the crystal's structure and ground state.", "The gap of a halide in r²SCAN is typically 25 to 35% too narrow, by our tests."], "caution": "Some of these results are doubtful; see the notes after them.", "values": {"surface_energy_J_per_m2": 0.19, "ionisation_energy_eV": 7.89, "electron_affinity_eV": 0.55, "ionisation_energy_hse06_eV": 8.95, "electron_affinity_hse06_eV": 0.33, "tensile_surface_stress_averaged_over_directions_N_per_m": 0.0, "outer_atoms_move_out_from_slab_middle_A": {"F": -0.19}}, "structure": {"cell": {"a": 6.116, "c": 7.815}, "sites": [["Cs", "4a", 0, 0, 0.25], ["H", "4d", 0, 0.5, 0], ["F", "8h", 0.1316, 0.6316, 0]], "relaxed_in": "r²SCAN", "starting_structure": "a calculated one from the Materials Project", "slab": {"atoms": 48, "thickness_A": 18.3, "surface_cell": {"a": 6.12, "b": 7.82, "gamma": 90.0}}}, "ground_state": {"method": "r²SCAN", "program": "dft", "energy_above_hull_meV_per_atom": 0, "magnetic_order": "none"}, "notes_on_the_results": {"notes": ["The gap is wider than any in our tests, so the band edges may be off by more than in those."]}, "run_times": {"this_property": ["The learned potential PET-OMat, first guess at the structure, which DFT may not use (8 atoms): 10 s on 4 vCPUs (Intel Xeon).", "The learned potential PET-OMat, screening and relaxations of candidate slabs, 3 runs (at most 128 atoms): from 75 s (1 face) to 6.8 min (13 faces) on 16 vCPUs (AMD EPYC), summing to 9.6 min.", "r²SCAN relaxation in a fixed cell, 3 runs (cell with vacuum): from 35 s (32 atoms, 9 k-points, 5 steps) to 2.1 min (48 atoms, 6 k-points, 7 steps) on 4 vCPUs (Intel Xeon 6975P-C), summing to 3.5 min.", "r²SCAN relaxation in a fixed cell, 3 runs (cell with vacuum): from 14 s (48 atoms, 9 k-points, 4 steps) to 42 s (80 atoms, 6 k-points, 5 steps) on 16 vCPUs (AMD EPYC), summing to 74 s.", "r²SCAN single point, 9 runs: from 2 s (8 atoms, 96 k-points) to 90 s (32 atoms, 12 k-points, cell with vacuum) on 4 vCPUs, summing to 4.8 min.", "r²SCAN single point, 3 runs (12 k-points, cell with vacuum): from 12 s (48 atoms) to 34 s (80 atoms) on 16 vCPUs, summing to 67 s.", "r²SCAN single point with band energies, 3 runs (12 k-points, cell with vacuum): from 33 s (48 atoms, bands at 16 k-points) to 69 s (80 atoms, bands at 14 k-points) on 16 vCPUs (AMD EPYC), summing to 2.3 min.", "r²SCAN single point with band energies, 2 runs (8 atoms, bands at 1 k-point): 5 s (45 k-points) and 5 s (75 k-points) on 4 vCPUs (Intel Xeon).", "HSE06 single point with band energies (8 atoms, 45 k-points, bands at 3 k-points): 7 s on 16 vCPUs (Intel Xeon).", "HSE06 single point, 3 runs (cell with vacuum): from 24 s (32 atoms, 4 k-points) to 43 s (48 atoms, 4 k-points) on 16 vCPUs, summing to 99 s.", "Together these used 4.8 vCPU-hours.", "These runs were for 3 cuts of its faces together."]}}